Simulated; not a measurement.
{"formula": "ZrTiNi2Sn2", "space_group": "Pm", "property": "orbital make-up of the electronic states", "method": {"name": "r²SCAN, with Löwdin's projections of the states", "program": "our DFT code", "known_error": "In our tests on 61 crystals, our DFT code and VASP agreed within 0.05 eV on a centre and 1 point on a share nine times in ten, but another choice of orbitals often changes a share by 10 to 60% of itself, and typically moves a centre by 0.1 eV, or by 0.3 for an early metal's d and 0.7 for a metal's p."}, "notes": ["Our DFT code projects the states on free atoms' orbitals, made orthogonal by Löwdin's method, and our own script averages over energy, so counts and shares are approximate.", "A shell's centre is the mean energy of the middle 80% of its filled states, over all its element's atoms, and its marks are the means around their 10% and 90% points. Its count includes its share of the bonds, so a formally empty shell has one too.", "Energies are from the valence-band top, and states are counted down to −12 eV, or −17 for Zr 4d, Ti 3d, Sn 5s and Sn 5p. A shell may have gaps between its marks, so its centre is a mean and needn't be a level. Weight in a distant band can pull a mark far out, and the centre too.", "The shares of the highest filled and the lowest empty state are means over any states that are degenerate with them. Those within 0.3 eV can differ, since a flatter band nearby can outweigh that state.", "The rest of the states lies in shells that aren't named, such as most elements' outer s, or in no orbital, as between the atoms. Most metals' empty p shells aren't projected on, so their neighbours' counts and shares take in part of that weight.", "These states are calculated without spin–orbit coupling, which would split Sn 5p.", "The remaining notes are on the crystal's structure and ground state.", "In an intermetallic compound, boride, carbide or silicide of a transition metal, the gap in r²SCAN can be too wide as well as too narrow."], "values": {"filled_shells": {"Zr 4d": {"electrons_per_atom": 3.1, "centre_eV": -2.0, "lower_mark_eV": -5.4, "upper_mark_eV": -0.4}, "Ti 3d": {"electrons_per_atom": 2.9, "centre_eV": -1.46, "lower_mark_eV": -4.0, "upper_mark_eV": -0.3}, "Ni 3d": {"electrons_per_atom": 8.8, "centre_eV": -2.07, "lower_mark_eV": -3.0, "upper_mark_eV": -1.1}, "Sn 5s": {"electrons_per_atom": 1.4, "centre_eV": -7.67, "lower_mark_eV": -8.8, "upper_mark_eV": -4.4}, "Sn 5p": {"electrons_per_atom": 3.2, "centre_eV": -2.53, "lower_mark_eV": -4.5, "upper_mark_eV": -0.6}}, "shares_within_0.3_eV_of_the_valence_band_top_percent": {"Ti 3d": 45, "Zr 4d": 30, "Sn 5p": 13, "Ni 3d": 6, "the rest": 6}, "shares_within_0.3_eV_of_the_conduction_band_bottom_percent": {"Ni 3d": 33, "Ti 3d": 29, "Zr 4d": 20, "Sn 5p": 14, "the rest": 3}, "shares_of_the_highest_filled_state_percent": {"Ti 3d": 52, "Zr 4d": 35, "Sn 5p": 4, "Ni 3d": 1, "the rest": 7}, "shares_of_the_lowest_empty_state_percent": {"Ni 3d": 39, "Zr 4d": 23, "Ti 3d": 22, "Sn 5p": 14, "the rest": 2}}, "structure": {"cell": {"a": 8.508, "b": 4.253, "c": 12.756, "beta": 109.45}, "sites": [["Zr", "1a", 0, 0, 0], ["Zr", "1a", 0.25, 0, 0.5004], ["Zr", "1a", 0.5008, 0, 0.0019], ["Zr", "1b", 0.1253, 0.5, 0.7502], ["Ti", "1a", 0.7484, 0, 0.4987], ["Ti", "1b", 0.3758, 0.5, 0.2516], ["Ti", "1b", 0.6238, 0.5, 0.7486], ["Ti", "1b", 0.8745, 0.5, 0.2502], ["Ni", "1a", 0.1868, 0, 0.8753], ["Ni", "1a", 0.4401, 0, 0.3734], ["Ni", "1a", 0.6869, 0, 0.8717], ["Ni", "1a", 0.9326, 0, 0.3735], ["Ni", "1b", 0.0639, 0.5, 0.1308], ["Ni", "1b", 0.3183, 0.5, 0.626], ["Ni", "1b", 0.5668, 0.5, 0.1313], ["Ni", "1b", 0.8066, 0.5, 0.6217], ["Sn", "1a", 0.1254, 0, 0.2518], ["Sn", "1a", 0.3811, 0, 0.7505], ["Sn", "1a", 0.6267, 0, 0.2537], ["Sn", "1a", 0.8661, 0, 0.7447], ["Sn", "1b", 0.2527, 0.5, 0.0057], ["Sn", "1b", 0.5043, 0.5, 0.4978], ["Sn", "1b", 0.7501, 0.5, 0.0002], ["Sn", "1b", 0.9915, 0.5, 0.4966]], "relaxed_in": "r²SCAN", "starting_structure": "a calculated one from the Open Quantum Materials Database"}, "ground_state": {"method": "r²SCAN", "program": "our DFT code", "energy_above_hull_meV_per_atom": 14, "magnetic_order": "none"}, "run_times": {"this_property": ["Our DFT code, r²SCAN single point with density of states (24 atoms, 84 k-points, 455-point k-mesh for the density of states): 3.5 min on 16 vCPUs (AMD EPYC)."]}}